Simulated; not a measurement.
{"title": "Infrared bands before and after a step. First ligand exchange, on Si(100)-(2×1), with one NH₂ and one H on each dimer, and every NH₂ on the same side of the row: HfCl₄ binds at N–H and loses Cl as HCl", "sort": "first ligand exchange", "process": "Steps of this sort occur in a precursor's half-cycle of atomic layer deposition. These molecules and this surface are one of many combinations that were calculated for comparison, and need not be a working process.", "equation": "N–H* + HfCl₄ → N–HfCl₃* + HCl", "notation": "A star marks what is bound to the surface.", "surface": "Si(100)-(2×1), with one NH₂ and one H on each dimer, and every NH₂ on the same side of the row", "molecules": ["HfCl₄, hafnium tetrachloride", "HCl, hydrogen chloride"], "series": [{"series": "on several surfaces: HfCl₄ binds at X–H and loses Cl as HCl", "what_changes": "the surface", "here": "Si(100)-(2×1), with one NH₂ and one H on each dimer, and every NH₂ on the same side of the row"}, {"series": "on Si(100)-(2×1), with one NH₂ and one H on each dimer, and every NH₂ on the same side of the row: MCl₄ binds at N–H and loses Cl as HCl", "what_changes": "the central atom M", "here": "Hf"}, {"series": "on Si(100)-(2×1), with one NH₂ and one H on each dimer, and every NH₂ on the same side of the row: HfL₄ binds at N–H and loses L as HL", "what_changes": "the ligand L", "here": "Cl"}], "method": {"structures": "The slab was cut from the bulk crystal, with 7 atomic layers and an H-capped back. The lowest 2 layers and their H are held. The top's arrangement is the lowest in DFT of several that annealing with the learned potential PET-MAD-S proposed. The cell has r²SCAN+rVV10's own lattice constants. A learned potential (or in a few steps a rule) proposed the step's product, and r²SCAN+rVV10 in our DFT code relaxed it and the surface before the step. Lower forms may exist. The periodic cell is 10.87 by 10.87 Å at 90°, with about 10 Å of vacuum along z. For this record each method relaxed all but the 32 held atoms again, in that same cell, by our quasi-Newton optimiser on VASP's forces, to 0.015 eV/Å unless a doubt says otherwise.", "dft": "Plane-wave PAW DFT in VASP 6.6.1, with a cutoff of 520 eV, a 2×2 mesh of k-points shifted from Γ by 0.5 and 0.5 of a step, Gaussian smearing of 0.01 eV, a dipole correction, and no spin unless a note says so. A value is r²SCAN+rVV10's unless it names another method.", "vibrations": "Each method's force constants are from central differences of its forces, at ±0.03 Å, or ±0.015 Å for an H on C, N, O, F or another H. Only the atoms whose positions are listed move: the added and the reacting groups, some other groups whose bond to H the step stretches, shortens or turns, and some of the atoms that hold them. The others are held in place, and atoms that a translation of the slab relates share their constants.", "bands": "A band gathers nearby modes with one assignment, and gives their summed intensity and their mean wavenumber, weighted by the intensities of r²SCAN+rVV10's modes. Another method's modes, and those with every moving H replaced by D, are matched by overlap, and left out where that is poor. Modes under 300 cm⁻¹ aren't given, nor the slab's own, nor most that are dark because like groups move out of phase. A band's coupling is the kinetic energy that the held neighbours would have as free masses, as a share of its own. It's stated from 4%, where the band is less sure, and the band is left out from 8%, or from 30% for a ligand's own motion. Some that are given still lie among the slab's own phonons, and would mix with them.", "assignments": "Our code makes the assignments, by each bond's share of the potential energy and the bends' kinetic energies. Shares are rough for bends, and for bonds in a ring or a bridge, so a name with a share under half is unsure too. “On” lists a group's bonded neighbours, and a dash says nothing of a bond's order. Symmetric and antisymmetric compare a bridge's bonds to like atoms, and otherwise the like bonds of the atom that is named first. A force constant is the Cartesian one between the bond's two atoms, along the bond, and not a valence one.", "intensities": "An intensity is the usual double-harmonic one, per mole of cells, for only the named directions of the field. The normal one is from the slope of the whole cell's dipole, so it includes the slab's screening, and is that for a field in the vacuum. That slope is found from the forces in fields of ±0.1 V/Å. The in-plane one sums both directions, from PBEsol's Born charges by perturbation theory, with no dipole correction. These are rough on so few k-points, and what their sum misses zero by is taken off the slab's own heavy atoms. ", "anharmonicity": "“With anharmonicity” is an estimate for stretches of H, which takes each bond as a Morse oscillator whose exponent is from DFT's forces at ±0.06 Å, with one exponent for all of a carbon's H. It's rough for hydrogen-bonded groups."}, "known_errors": ["Against 31 measured bands of groups on semiconductors, r²SCAN+rVV10's wavenumbers (with anharmonicity for stretches of H, and otherwise harmonic) are a median 0.6% off, or 12 cm⁻¹, with 12 too high. 30 are within 6%, and the worst is 7% off. Of 23 differences of 20 cm⁻¹ or more between like bands, 23 have the right sign, and their median error is 30%. That passed our marks, which were a median of 2.5%, nine in ten within 6%, four signs in five, and differences to 50%.", "Intensities weren't checked on surfaces. In 21 measured bands of 8 small gases, r²SCAN+rVV10's are a median 18% off, and lie between 0.7 and 1.6 times the measured ones, which are themselves unsure by 10 to 20%.", "The former's intensities of over 10 km/mol changed by a median of under 1% (at most 87%).", "The former's intensities of over 10 km/mol changed by a median 3% (at most 25%).", "Wavenumbers are unscaled, and are for this one structure at rest, with its periodic images moving in phase. Overtones, Fermi resonances, line widths, temperature, other conformers and sites, and coupling to groups that are held are all left out."], "before_the_step": {"moving_atoms": "Si₇N₄H₁₁", "modes_given": "33 of 66", "bands": [{"assignment": "antisymmetric N–H stretch of NH₂ on Si", "at": "N73 N76 N83 N86", "modes": 4, "harmonic_per_cm": {"r²SCAN+rVV10": 3568, "rev-vdW-DF2": 3456, "PBEsol": 3485}, "with_anharmonicity_per_cm": 3409, "harmonic_with_D_per_cm": 2629, "normal_intensity_km_per_mol": {"r²SCAN+rVV10": 3.9, "rev-vdW-DF2": 3.5, "PBEsol": 3.1}, "in_plane_intensity_km_per_mol": {"PBEsol": 260}, "bond_Å": {"r²SCAN+rVV10": 1.013, "rev-vdW-DF2": 1.024, "PBEsol": 1.024}, "force_constant_eV_per_Å2": 41.3}, {"assignment": "symmetric N–H stretch of NH₂ on Si", "at": "N73 N76 N83 N86", "modes": 4, "harmonic_per_cm": {"r²SCAN+rVV10": 3478, "rev-vdW-DF2": 3368, "PBEsol": 3390}, "with_anharmonicity_per_cm": 3319, "harmonic_with_D_per_cm": 2514, "normal_intensity_km_per_mol": {"r²SCAN+rVV10": 14, "rev-vdW-DF2": 12, "PBEsol": 15}, "in_plane_intensity_km_per_mol": {"PBEsol": 30}, "bond_Å": {"r²SCAN+rVV10": 1.014, "rev-vdW-DF2": 1.024, "PBEsol": 1.024}, "force_constant_eV_per_Å2": 41.3}, {"assignment": "Si–H stretch of SiH on three Si", "at": "Si51 Si52 Si53", "modes": 3, "harmonic_per_cm": {"r²SCAN+rVV10": 2127, "rev-vdW-DF2": 2050, "PBEsol": 2065}, "range_per_cm": [2122, 2127], "with_anharmonicity_per_cm": 2045, "harmonic_with_D_per_cm": 1530, "bond_Å": {"r²SCAN+rVV10": 1.498, "rev-vdW-DF2": 1.511, "PBEsol": 1.512}, "force_constant_eV_per_Å2": 15.5}, {"assignment": "scissor of NH₂ on Si", "at": "N73 N76 N83 N86", "modes": 4, "harmonic_per_cm": {"r²SCAN+rVV10": 1568, "rev-vdW-DF2": 1525, "PBEsol": 1501}, "harmonic_with_D_per_cm": 1164}, {"assignment": "rock of NH₂ on Si", "at": "N73 N76 N83 N86", "modes": 4, "harmonic_per_cm": {"r²SCAN+rVV10": 875, "rev-vdW-DF2": 847, "PBEsol": 837}, "harmonic_with_D_per_cm": 662, "normal_intensity_km_per_mol": {"r²SCAN+rVV10": 0.0, "rev-vdW-DF2": 0.1, "PBEsol": 0.0}}, {"assignment": "Si–N stretch of NH₂ on Si", "at": "N73 N76 N83 N86", "modes": 4, "harmonic_per_cm": {"r²SCAN+rVV10": 817, "rev-vdW-DF2": 788, "PBEsol": 800}, "range_per_cm": [795, 817], "harmonic_with_D_per_cm": 776, "bond_Å": {"r²SCAN+rVV10": 1.743, "rev-vdW-DF2": 1.758, "PBEsol": 1.751}, "force_constant_eV_per_Å2": 19.9}, {"assignment": "bend of SiH on three Si", "at": "Si51 Si52 Si53", "modes": 6, "harmonic_per_cm": {"r²SCAN+rVV10": 616, "rev-vdW-DF2": 589, "PBEsol": 581}, "range_per_cm": [603, 626], "harmonic_with_D_per_cm": 457, "normal_intensity_km_per_mol": {"r²SCAN+rVV10": 1.1, "rev-vdW-DF2": 1.3, "PBEsol": 0.8}}, {"assignment": "wag of NH₂ on Si", "at": "N73 N76 N83 N86", "modes": 4, "harmonic_per_cm": {"r²SCAN+rVV10": 532, "rev-vdW-DF2": 523, "PBEsol": 520}, "range_per_cm": [532, 550], "harmonic_with_D_per_cm": 428}], "positions_Å": "Si49 3.24 4.95 13.71; Si50 5.96 7.67 13.71; Si51 2.21 0.51 13.68; Si52 4.93 3.22 13.68; Si53 7.64 5.94 13.68; Si55 8.68 10.39 13.71; Si56 0.52 2.24 13.71; N73 2.93 5.45 15.36; H74 2.53 4.74 15.96; H75 2.43 6.32 15.48; N76 5.65 8.17 15.36; H77 5.15 9.04 15.48; H78 5.24 7.46 15.96; H79 2.59 0.13 15.08; H80 5.31 2.85 15.08; H81 8.02 5.56 15.08; N83 8.37 10.88 15.36; H84 7.95 10.18 15.96; H85 7.87 11.76 15.48; N86 0.22 2.73 15.36; H87 -0.20 2.03 15.96; H88 -0.29 3.60 15.48"}, "after_the_step": {"moving_atoms": "HfSi₇N₄H₁₀Cl₃", "modes_given": "36 of 75", "bands": [{"assignment": "antisymmetric N–H stretch of NH₂ on Si", "at": "N73 N76", "modes": 2, "harmonic_per_cm": {"r²SCAN+rVV10": 3579, "rev-vdW-DF2": 3470, "PBEsol": 3504}, "with_anharmonicity_per_cm": 3420, "harmonic_with_D_per_cm": 2637, "normal_intensity_km_per_mol": {"r²SCAN+rVV10": 3.2, "rev-vdW-DF2": 3.0, "PBEsol": 3.2}, "in_plane_intensity_km_per_mol": {"PBEsol": 110}, "bond_Å": {"r²SCAN+rVV10": 1.013, "rev-vdW-DF2": 1.022, "PBEsol": 1.022}, "force_constant_eV_per_Å2": 41.6}, {"assignment": "symmetric N–H stretch of NH₂ on Si", "at": "N73 N76", "modes": 2, "harmonic_per_cm": {"r²SCAN+rVV10": 3487, "rev-vdW-DF2": 3381, "PBEsol": 3411}, "with_anharmonicity_per_cm": 3329, "harmonic_with_D_per_cm": 2521, "normal_intensity_km_per_mol": {"r²SCAN+rVV10": 6.0, "rev-vdW-DF2": 4.2, "PBEsol": 6.6}, "in_plane_intensity_km_per_mol": {"PBEsol": 40}, "bond_Å": {"r²SCAN+rVV10": 1.013, "rev-vdW-DF2": 1.023, "PBEsol": 1.022}, "force_constant_eV_per_Å2": 41.6}, {"assignment": "antisymmetric N–H stretch of NH₂ on Hf and Si", "at": "N86", "modes": 1, "harmonic_per_cm": {"r²SCAN+rVV10": 3484, "rev-vdW-DF2": 3377, "PBEsol": 3400}, "with_anharmonicity_per_cm": 3325, "harmonic_with_D_per_cm": 2565, "normal_intensity_km_per_mol": {"r²SCAN+rVV10": 0.4, "rev-vdW-DF2": 0.4, "PBEsol": 0.5}, "in_plane_intensity_km_per_mol": {"PBEsol": 52}, "bond_Å": {"r²SCAN+rVV10": 1.02, "rev-vdW-DF2": 1.03, "PBEsol": 1.03}, "force_constant_eV_per_Å2": 39.3}, {"assignment": "N–H stretch of NH on Hf and Si", "at": "N83", "modes": 1, "harmonic_per_cm": {"r²SCAN+rVV10": 3429, "rev-vdW-DF2": 3314, "PBEsol": 3315}, "with_anharmonicity_per_cm": 3262, "harmonic_with_D_per_cm": 2506, "normal_intensity_km_per_mol": {"r²SCAN+rVV10": 0.0, "rev-vdW-DF2": 0.1, "PBEsol": 0.1}, "in_plane_intensity_km_per_mol": {"PBEsol": 400}, "bond_Å": {"r²SCAN+rVV10": 1.021, "rev-vdW-DF2": 1.031, "PBEsol": 1.032}, "force_constant_eV_per_Å2": 39.5}, {"assignment": "symmetric N–H stretch of NH₂ on Hf and Si", "at": "N86", "modes": 1, "harmonic_per_cm": {"r²SCAN+rVV10": 3404, "rev-vdW-DF2": 3301, "PBEsol": 3316}, "with_anharmonicity_per_cm": 3245, "harmonic_with_D_per_cm": 2461, "normal_intensity_km_per_mol": {"r²SCAN+rVV10": 4.7, "rev-vdW-DF2": 4.0, "PBEsol": 4.8}, "in_plane_intensity_km_per_mol": {"PBEsol": 34}, "bond_Å": {"r²SCAN+rVV10": 1.02, "rev-vdW-DF2": 1.03, "PBEsol": 1.03}, "force_constant_eV_per_Å2": 39.2}, {"assignment": "Si–H stretch of SiH on three Si", "at": "Si51 Si52 Si53", "modes": 3, "harmonic_per_cm": {"r²SCAN+rVV10": 2174, "rev-vdW-DF2": 2097, "PBEsol": 2105}, "range_per_cm": [2165, 2184], "with_anharmonicity_per_cm": 2095, "harmonic_with_D_per_cm": 1563, "bond_Å": {"r²SCAN+rVV10": 1.49, "rev-vdW-DF2": 1.503, "PBEsol": 1.505}, "force_constant_eV_per_Å2": 16.2}, {"assignment": "scissor of NH₂ on Si", "at": "N73 N76", "modes": 2, "harmonic_per_cm": {"r²SCAN+rVV10": 1567, "rev-vdW-DF2": 1524, "PBEsol": 1500}, "range_per_cm": [1562, 1568], "harmonic_with_D_per_cm": 1165}, {"assignment": "scissor of NH₂ on Hf and Si", "at": "N86", "modes": 1, "harmonic_per_cm": {"r²SCAN+rVV10": 1537, "rev-vdW-DF2": 1494, "PBEsol": 1463}, "harmonic_with_D_per_cm": 1130, "normal_intensity_km_per_mol": {"r²SCAN+rVV10": 1.8, "rev-vdW-DF2": 1.4, "PBEsol": 1.6}}, {"assignment": "bend of NH on Hf and Si", "at": "N83", "modes": 1, "harmonic_per_cm": {"r²SCAN+rVV10": 989, "rev-vdW-DF2": 968, "PBEsol": 954}}, {"assignment": "twist of NH₂ on Hf and Si", "at": "N86", "modes": 1, "harmonic_per_cm": {"r²SCAN+rVV10": 987, "rev-vdW-DF2": 960, "PBEsol": 949}, "harmonic_with_D_per_cm": 714, "normal_intensity_km_per_mol": {"r²SCAN+rVV10": 0.0, "rev-vdW-DF2": 0.1, "PBEsol": 0.1}}, {"assignment": "wag of NH₂ on Hf and Si", "at": "N86", "modes": 1, "harmonic_per_cm": {"r²SCAN+rVV10": 944, "rev-vdW-DF2": 925, "PBEsol": 898}, "harmonic_with_D_per_cm": 725}, {"assignment": "rock of NH₂ on Si", "at": "N73 N76", "modes": 2, "harmonic_per_cm": {"r²SCAN+rVV10": 844, "rev-vdW-DF2": 830, "PBEsol": 819}, "range_per_cm": [839, 845], "harmonic_with_D_per_cm": 645}, {"assignment": "Si–N stretch of NH on Hf and Si", "at": "N83", "share_percent": 73, "modes": 1, "harmonic_per_cm": {"r²SCAN+rVV10": 835, "rev-vdW-DF2": 806, "PBEsol": 816}, "bond_Å": {"r²SCAN+rVV10": 1.734, "rev-vdW-DF2": 1.747, "PBEsol": 1.742}, "force_constant_eV_per_Å2": 18.6}, {"assignment": "Si–N stretch of NH₂ on Si", "at": "N73 N76", "modes": 2, "harmonic_per_cm": {"r²SCAN+rVV10": 805, "rev-vdW-DF2": 775, "PBEsol": 788}, "range_per_cm": [792, 806], "harmonic_with_D_per_cm": 763, "bond_Å": {"r²SCAN+rVV10": 1.745, "rev-vdW-DF2": 1.761, "PBEsol": 1.753}, "force_constant_eV_per_Å2": 19.8}, {"assignment": "Si–N stretch of NH₂ on Hf and Si", "at": "N86", "modes": 1, "harmonic_per_cm": {"r²SCAN+rVV10": 660, "rev-vdW-DF2": 633, "PBEsol": 648}, "harmonic_with_D_per_cm": 634, "bond_Å": {"r²SCAN+rVV10": 1.832, "rev-vdW-DF2": 1.849, "PBEsol": 1.837}, "force_constant_eV_per_Å2": 11.7}, {"assignment": "bend of SiH on three Si", "at": "Si51 Si52 Si53", "modes": 6, "harmonic_per_cm": {"r²SCAN+rVV10": 620, "rev-vdW-DF2": 595, "PBEsol": 580}, "range_per_cm": [596, 653], "harmonic_with_D_per_cm": 461}, {"assignment": "Hf–N stretch of NH on Hf and Si", "at": "N83", "share_percent": 72, "modes": 1, "harmonic_per_cm": {"r²SCAN+rVV10": 588, "rev-vdW-DF2": 576, "PBEsol": 582}, "harmonic_with_D_per_cm": 542, "normal_intensity_km_per_mol": {"r²SCAN+rVV10": 0.0, "rev-vdW-DF2": 0.2, "PBEsol": 0.1}, "bond_Å": {"r²SCAN+rVV10": 2.0, "rev-vdW-DF2": 2.008, "PBEsol": 1.999}, "force_constant_eV_per_Å2": 17.6}, {"assignment": "rock of NH₂ on Hf and Si", "at": "N86", "modes": 1, "harmonic_per_cm": {"r²SCAN+rVV10": 576, "rev-vdW-DF2": 561, "PBEsol": 543}, "harmonic_with_D_per_cm": 480, "normal_intensity_km_per_mol": {"r²SCAN+rVV10": 0.2, "rev-vdW-DF2": 0.0, "PBEsol": 0.2}}, {"assignment": "wag of NH₂ on Si", "at": "N73 N76", "share_percent": 78, "modes": 2, "harmonic_per_cm": {"r²SCAN+rVV10": 485, "rev-vdW-DF2": 490, "PBEsol": 497}, "range_per_cm": [483, 516], "by_field_per_cm": {"normal": 514, "in_plane": 483}, "harmonic_with_D_per_cm": 400}, {"assignment": "bend of NH on Hf and Si", "at": "N83", "share_percent": 64, "mixed_with": "wag of NH₂ on Si (18%)", "modes": 1, "harmonic_per_cm": {"r²SCAN+rVV10": 450, "rev-vdW-DF2": 456}}, {"assignment": "Hf–Cl stretch of Cl on Hf", "at": "Cl92", "share_percent": 55, "mixed_with": "motion of the slab's own bonds (36%)", "coupling_percent": 13, "modes": 1, "harmonic_per_cm": {"r²SCAN+rVV10": 382, "rev-vdW-DF2": 373, "PBEsol": 377}, "harmonic_with_D_per_cm": 380, "bond_Å": {"r²SCAN+rVV10": 2.325, "rev-vdW-DF2": 2.332, "PBEsol": 2.32}, "force_constant_eV_per_Å2": 14.7}, {"assignment": "antisymmetric Hf–Cl stretch of Cl on Hf", "at": "Cl90 Cl93", "share_percent": 59, "mixed_with": "motion of the slab's own bonds (36%)", "coupling_percent": 28, "modes": 1, "harmonic_per_cm": {"r²SCAN+rVV10": 332, "rev-vdW-DF2": 322, "PBEsol": 326}, "harmonic_with_D_per_cm": 327, "normal_intensity_km_per_mol": {"r²SCAN+rVV10": 1.4, "rev-vdW-DF2": 1.3, "PBEsol": 1.3}, "bond_Å": {"r²SCAN+rVV10": 2.406, "rev-vdW-DF2": 2.416, "PBEsol": 2.402}, "force_constant_eV_per_Å2": 8.9}, {"assignment": "Hf–Cl stretch of Cl on Hf", "at": "Cl90 Cl93", "share_percent": 70, "coupling_percent": 8, "modes": 1, "harmonic_per_cm": {"r²SCAN+rVV10": 307, "rev-vdW-DF2": 298, "PBEsol": 301}, "harmonic_with_D_per_cm": 300, "normal_intensity_km_per_mol": {"r²SCAN+rVV10": 0.1, "rev-vdW-DF2": 0.1, "PBEsol": 0.1}, "bond_Å": {"r²SCAN+rVV10": 2.407, "rev-vdW-DF2": 2.417, "PBEsol": 2.403}, "force_constant_eV_per_Å2": 8.9}], "strongest_left_out_for_their_coupling": ["Hf–N stretch of NH₂ on Hf and Si"], "positions_Å": "Si49 3.21 4.91 13.73; Si50 -4.92 7.70 13.70; Si51 2.28 0.46 13.65; Si52 4.92 3.21 13.70; Si53 -3.23 6.00 13.68; Si55 -2.21 -0.58 13.71; Si56 0.56 2.15 13.68; N73 2.71 5.15 15.38; H74 3.43 5.13 16.09; H75 2.06 5.90 15.58; N76 -5.12 8.25 15.34; H77 -5.82 8.96 15.52; H78 -5.16 7.55 16.07; H79 2.72 0.13 15.04; H80 5.21 2.81 15.10; H81 -2.84 5.78 15.10; N83 -2.59 -0.18 15.35; H85 -3.25 -0.83 15.79; N86 0.16 2.49 15.44; H87 1.01 2.41 15.98; H88 -0.16 3.46 15.53; Hf89 -1.52 1.16 16.38; Cl90 0.43 -0.18 16.81; Cl92 -2.33 1.18 18.56; Cl93 -2.73 3.12 15.65"}, "difference_spectrum": {"about": "r²SCAN+rVV10's harmonic spectrum of the moving groups alone, after the step less before, for a field along the normal, with Gaussian lines 20 cm⁻¹ wide at half height. These are its largest peaks above 1050 cm⁻¹ that come from the bands given, each as the km/mol of one line of the same height. A band that only shifts makes a loss beside a gain, though one of the two can be too low or too weak to be listed. Gases aren't included. Nor are any groups that were held, whose intensities can change by as much or more, as an adsorbate screens or turns them.", "peaks": [{"per_cm": 3583, "gain": 2.0, "mostly": "antisymmetric N–H stretch of NH₂ on Si"}, {"per_cm": 3565, "loss": 2.7, "mostly": "antisymmetric N–H stretch of NH₂ on Si"}, {"per_cm": 3495, "gain": 2.4, "mostly": "symmetric N–H stretch of NH₂ on Si"}, {"per_cm": 3476, "mostly": "symmetric N–H stretch of NH₂ on Si"}, {"per_cm": 3404, "gain": 4.7, "mostly": "symmetric N–H stretch of NH₂ on Hf and Si"}, {"per_cm": 2172, "mostly": "Si–H stretch of SiH on three Si"}, {"per_cm": 2127, "mostly": "Si–H stretch of SiH on three Si"}, {"per_cm": 1568, "mostly": "scissor of NH₂ on Si"}, {"per_cm": 1537, "gain": 1.8, "mostly": "scissor of NH₂ on Hf and Si"}], "held_groups": "By PBEsol's forces in fields of ±0.1 V/Å, and with each bond as a local mode, the held bonds' stretches' summed normal intensity goes from 17 to 7 km/mol for 1 Si–H."}, "run_times": ["r²SCAN+rVV10 relaxation in VASP, after a rough warm-up in PBEsol, 2 runs (88 to 91 atoms): 265 to 850 s each on 32 vCPUs (AMD EPYC).", "r²SCAN+rVV10 force constants and dipole derivatives by finite differences in VASP, after a rough warm-up in PBEsol, 12 runs (88 to 91 atoms): 958 to 4,353 s each on 32 vCPUs (AMD EPYC, Intel Xeon).", "r²SCAN+rVV10 forces in two fields along the normal in VASP, after a rough warm-up in PBEsol, 2 runs (88 to 91 atoms): 362 to 734 s each on 32 vCPUs (AMD EPYC, Intel Xeon).", "rev-vdW-DF2 relaxation in VASP, after a rough warm-up in PBEsol, 2 runs (88 to 91 atoms): 647 to 705 s each on 16 vCPUs (AMD EPYC).", "rev-vdW-DF2 force constants and dipole derivatives by finite differences in VASP, after a rough warm-up in PBEsol, 10 runs (88 to 91 atoms): 680 to 9,870 s each on 16 vCPUs (AMD EPYC).", "rev-vdW-DF2 forces in two fields along the normal in VASP, after a rough warm-up in PBEsol, 2 runs (88 to 91 atoms): 459 to 646 s each on 16 vCPUs (AMD EPYC).", "PBEsol relaxation in VASP, after a rough warm-up in PBEsol, 2 runs (88 to 91 atoms): 261 to 686 s each on 16 vCPUs (AMD EPYC).", "PBEsol force constants and dipole derivatives by finite differences in VASP, after a rough warm-up in PBEsol, 10 runs (88 to 91 atoms): 973 to 3,807 s each on 16 vCPUs (AMD EPYC, Intel Xeon).", "PBEsol Born charges by perturbation theory in VASP, after a rough warm-up in PBEsol, 2 runs (88 to 91 atoms): 1,321 to 4,682 s each on 16 vCPUs (AMD EPYC).", "PBEsol forces in two fields along the normal in VASP, after a rough warm-up in PBEsol, 2 runs (88 to 91 atoms): 426 to 475 s each on 16 vCPUs (AMD EPYC)."]}